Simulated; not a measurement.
{"formula": "Pb3Ga3Ge2SbO14", "space_group": "P321", "property": "Pockels effect", "method": {"name": "r²SCAN perturbation theory for χ⁽²⁾, the Raman tensors, the Born charges and the vibrations at Γ, in a clamped cell at 0 K and at low optical frequency", "program": "The DFT code, with our own scripts for combining those by Veithen, Gonze and Ghosez's formula", "known_error": "The error of these figures isn't known, since our tests against measurement counted no such run."}, "notes": ["The values leave out spin–orbit coupling.", "The remaining notes are on the crystal's structure and ground state.", "The gap in r²SCAN is typically 20 to 30% too narrow, by our tests.", "With spin–orbit coupling a gap in r²SCAN is usually too narrow, so it needn't be nearer the real one than the gap without."], "caution": "Some of these results are doubtful; see the notes after them.", "values": {"largest_r_pm_per_V": null, "largest_n3r_pm_per_V": null, "largest_n3r_over_the_permittivity_along_the_field_pm_per_V": null}, "structure": {"cell": {"a": 8.465, "c": 5.126}, "sites": [["Pb", "3e", 0.4207, 0, 0], ["Ga", "3f", 0.7523, 0, 0.5], ["Ge", "2d", "1/3", "2/3", 0.4758], ["Sb", "1a", 0, 0, 0], ["O", "2d", "1/3", "2/3", 0.8114], ["O", "6g", 0.0903, 0.2164, 0.7692], ["O", "6g", 0.1655, 0.7041, 0.3308]], "relaxed_in": "r²SCAN", "starting_structure": "a calculated one from the Materials Cloud three-dimensional crystals database, as copied in the data set Massive Atomic Diversity"}, "ground_state": {"method": "r²SCAN", "program": "dft", "energy_above_hull_meV_per_atom": 0, "magnetic_order": "none"}, "notes_on_the_results": {"notes": ["This run failed a check, so its figures are only in these notes, as calculated, and aren't given as values. A polar vibration, at 12 cm⁻¹, is too near zero to tell whether the crystal would distort, since for such a vibration a real frequency under 20 cm⁻¹ can't be told from an imaginary one. That vibration's kinetic energy is 78% Pb and 13% O. The polar vibrations' springs are so weak, above all that of the one at 12 cm⁻¹, that an error of 0.06 eV/Å² in the force constants could change the result by more than a quarter.", "The electrons' response keeps r²SCAN's own gap, which is about 3.4 eV on its k-mesh, though a mesh can miss the band edges. The cell is clamped, as above its acoustic resonances, so the part that a piezoelectric strain adds is left out.", "r in pm/V, with its electrons' and its ions' parts in brackets, and x along a and z along c: r₁₁ = +99.1 (+0.98, +98.1), r₄₁ = +22.5 (0.00, +22.5), and symmetry gives the rest.", "The largest coefficient for any polarisation of the light and direction of the field is 104 pm/V, for light polarised at θ = 78° from z and φ = 30° from x, and a field along b. The clamped permittivity along that field is 261.", "Of that coefficient, taken as positive, the electrons give +0.94 pm/V and the ions +103. The ions' largest part comes from the vibration at 12 cm⁻¹ (+100 pm/V, with its kinetic energy 78% on Pb and 13% on O). With the force constants stiffer by an assumed error of 0.06 eV/Å², the largest r would be about 42.5 pm/V. With them as much softer, it could change far more.", "The electrons' refractive index n at low frequency is 2.033 for light polarised across c and 2.020 along it. A field E changes the refractive index n by −n³rE/2.", "The product n³r reaches 873 pm/V, for about the same light and field as r.", "The ratio of n³r to the clamped permittivity along the field reaches 6.36 pm/V, for light polarised at θ = 78° from z and φ = 28° from x, and a field at θ = 16° from z and φ = −56° from x. There n is 2.032, the clamped permittivity is 38.9, and r is 29.5 pm/V, of which the electrons give +0.27 pm/V and the ions +29.2. The ions' largest part comes from the vibration at 12 cm⁻¹ (+28.5 pm/V, with its kinetic energy 78% on Pb and 13% on O). With the force constants stiffer by an assumed error of 0.06 eV/Å², the r in the largest n³r over the permittivity would be about 12.1 pm/V. With them as much softer, it could change far more."]}, "run_times": {"this_property": ["r²SCAN DFPT Raman tensors and χ⁽²⁾ with their ground state (23 atoms, 12 k-points, 45-point k-mesh for the density and further k-points of its own for the field's response): 5.0 min on 16 vCPUs (Intel Xeon).", "r²SCAN DFPT Γ-point phonons, permittivity and Born charges with their ground state (23 atoms, 36 k-points, further k-points of its own for the field's response): 69 s on 16 vCPUs (Intel Xeon).", "Together these used 99 vCPU-minutes."]}}